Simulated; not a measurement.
{"formula": "Li2FeTeO6", "space_group": "P1", "property": "relaxed structure and formation energy", "method": {"name": "r²SCAN+U (U = 2.5 eV on Fe)", "program": "dft", "known_error": "On oxides and halides with a U in our tests, it missed measured formation enthalpies by 0.03 eV per atom and volumes by 1% on average. Its competing phases and elements may have used any of our builds. Put on one zero, their energies agreed within 0.13 meV per atom in nine of ten, but about one magnetic run in fifty ended in another state."}, "notes": ["A learned potential took the relaxation's first steps, and DFT finished it. No distortion of lower symmetry was looked for, except any that an order of spins or orbitals brings, so the crystal may be unstable against one.", "The values with spin–orbit coupling rest on a further run, with no atom moved and the spins started along c. All the others leave it out.", "The hull is built from a list of measured and predicted phases of these elements, in the same method. Most of those were relaxed by a learned potential and then loosely by DFT, which in a few left the potential's cell as it was.", "The energies of the metals with a U, and of O₂, F₂ and Cl₂, each have a shift that is fitted to measured formation enthalpies.", "A label such as Li1 counts that element's sites, in the structure's order.", "The formation energy is relative to bcc Li, Fe's fitted energy, trigonal Te and O₂'s fitted energy.", "Our list of phases has no other structure of this formula, so none was compared.", "The relaxed crystal is itself among the listed phases, one from the Materials Project.", "Its gap is called direct or indirect in the zone of the magnetic cell, which is twice as large as the crystal's primitive cell and folds its bands.", "In our tests on oxides, the gap in r²SCAN with a U missed measured ones by 0.5 eV on average, and was about as often too wide as too narrow.", "r²SCAN+U can choose the wrong magnetic order, or give one to a crystal that really has none."], "caution": "Some of these results are doubtful; see the notes after them.", "structure": {"cell": {"a": 4.966, "b": 5.015, "c": 5.236, "alpha": 61.95, "beta": 89.9, "gamma": 61.78}, "sites": [["Li", "1a", 0, 0, 0], ["Li", "1a", 0.4838, 0.0253, 0.4794], ["Fe", "1a", 0.2121, 0.5739, 0.6306], ["Te", "1a", 0.7079, 0.5818, 0.1243], ["O", "1a", 0.0843, 0.4797, 0.3508], ["O", "1a", 0.3275, 0.7319, 0.8443], ["O", "1a", 0.4377, 0.7335, 0.3527], ["O", "1a", 0.5942, 0.0636, 0.8574], ["O", "1a", 0.8142, 0.1076, 0.3359], ["O", "1a", 0.9474, 0.4681, 0.8526]], "relaxed_in": "r²SCAN+U (U = 2.5 eV on Fe)", "before_relaxation": {"source": "a calculated one from the Alexandria database", "space_group": "R3", "cell": {"a": 5.137, "c": 13.577}, "sites": [["Li", "3a", 0, 0, 0], ["Li", "3a", 0, 0, 0.4924], ["Fe", "3a", 0, 0, 0.2098], ["Te", "3a", 0, 0, 0.7073], ["O", "9b", 0.0405, 0.7003, 0.7804], ["O", "9b", 0.0487, 0.3537, 0.2835]]}}, "values": {"formation_energy_eV_per_atom": -1.567, "energy_above_hull_meV_per_atom": 102, "band_gap_eV": 0.52, "gap_is_direct": false, "least_direct_gap_eV": 0.61, "density_g_per_cm3": 5.01, "volume_Å3_per_atom": 9.72, "magnetic_order": "antiferromagnetic", "kind_of_order_is_decided_in_this_method": false, "net_moment_μB_per_formula_unit": 0.0, "formation_energy_with_spin_orbit_eV_per_atom": -1.559, "band_gap_with_spin_orbit_eV": 0.52, "dimensions_of_bonding": 3, "is_polar": true, "nearest_neighbours_Å": {"Fe–O": 1.85, "Te–O": 1.87, "Li–O": 1.94}, "neighbours": {"Li1 and Li2": "6 O at 1.94 to 2.39 Å [LiO₆ octahedron, uneven bonds, angles 71 to 114°]", "Fe": "6 O at 1.85 to 2.14 Å [FeO₆ octahedron, uneven bonds, angles 84 to 97°]", "Te": "6 O at 1.87 to 1.98 Å [TeO₆ octahedron, angles 84 to 97°]", "O1, O2 and O4": "1 Te at 1.91 to 1.98 Å, 1 Fe at 1.86 to 2.03 Å and 2 Li at 1.97 to 2.20 Å", "O3 and O6": "1 Te at 1.92 to 1.97 Å, 1 Fe at 1.85 to 1.94 Å and 2 Li (1 at 1.97 and 1 at 2.21 to 2.39 Å)", "O5": "1 Te at 1.87 Å, 2 Li at 1.94 and 2.16 Å and 1 Fe at 2.14 Å"}, "shortest_distances_of_other_pairs_Å": {"Li–Fe": 2.8, "Li–Li": 3.56}, "lowest_mixture_of_other_formulas": [{"formula": "Li4TeO5", "space_group": "P-1", "share_of_atoms": 0.5, "formation_energy_eV_per_atom": -1.981, "structure_is_from": "the Materials Project"}, {"formula": "Fe2TeO6", "space_group": "P4_2/mnm", "share_of_atoms": 0.45, "formation_energy_eV_per_atom": -1.507, "structure_is_from": "the Materials Project"}, {"formula": "O2", "share_of_atoms": 0.05}], "energy_above_that_mixture_meV_per_atom": 102}, "notes_on_the_results": {"notes": ["The crystal's relaxation began in space group R3 with 10 atoms in the primitive cell, and didn't keep that symmetry.", "Through its 6 O, Li1 shares a face with 1 Fe, edges with 3 Te, and corners with 6 Li (Li–O–Li 117 to 124°) and 3 Fe. Through its 6 O, Li2 shares a face with 1 Te, edges with 3 Fe, and corners with 6 Li (Li–O–Li 117 to 124°) and 3 Te. Through its 6 O, Fe shares a face with 1 Li, edges with 3 Li, and corners with 3 Li and 6 Te. Through its 6 O, Te shares a face with 1 Li, edges with 3 Li, and corners with 3 Li and 6 Fe.", "The magnetic order is undecided, since the states that were compared may fill their orbitals differently.", "Against the structure on which the magnetic orders were first compared, the lowest one's relaxation strains the crystal by up to 3.0% and shifts atoms by up to 0.06 Å.", "Occupations of the d shells' natural orbitals, out of 1 for each spin, with U = 2.5 eV on Fe: Fe, majority 1.00, 0.99 × 2, 0.98, 0.76 and minority 0.34, 0.27, 0.16, 0.13 × 2.", "The electrons with a U may settle in several states, and this is the lowest that a search found in this cell."]}, "run_times": {"relaxation_and_ground_state": ["The learned potential PET-OMat, first guess at the structure, which DFT may not use (10 atoms): 9 s on 4 vCPUs (Intel Xeon).", "r²SCAN+U single point, 24 runs: from 10 s (10 atoms, 6×6×6 k-mesh, light settings) to 51 s (10 atoms, 100 k-points, spin-polarised) on 4 vCPUs (Intel Xeon), summing to 10 min.", "r²SCAN+U single point, 17 runs (spin-polarised): from 7 s (20 atoms, 108 k-points, light settings) to 2.8 min (20 atoms, 500 k-points) on 16 vCPUs, summing to 8.4 min.", "r²SCAN+U search for the lowest filling of the orbitals, 5 runs (spin-polarised, light settings): from 10 s to 4.9 min (both of those: 10 atoms, 3×3×3 k-mesh) on 4 vCPUs (Intel Xeon), summing to 7.1 min.", "r²SCAN+U relaxation, 13 runs (spin-polarised): from 10 s (10 atoms, 432 k-points, 7 steps) to 8.2 min (40 atoms, 112 k-points, 14 steps) on 16 vCPUs, summing to 20 min.", "r²SCAN+U single point (10 atoms, 100 k-points, spin-polarised): 42 s on 4 vCPUs (Intel Xeon).", "r²SCAN+U single point with band energies, 4 runs (20 atoms, spin-polarised): from 25 s (64 k-points, bands at 15 k-points) to 2.6 min (500 k-points, bands at 15 k-points) on 16 vCPUs, summing to 5.1 min.", "r²SCAN+U+SOC single point with band energies (20 atoms, 64 k-points, bands at 15 k-points): 30 s on 16 vCPUs (AMD EPYC).", "Together these used 10 vCPU-hours."]}}